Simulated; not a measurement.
{"formula": "Ti4N3", "space_group": "C2/m", "property": "orbital make-up of the electronic states", "method": {"name": "r²SCAN, with Löwdin's projections of the states", "program": "our DFT code", "known_error": "In our tests on 61 crystals, our DFT code and VASP agreed within 0.05 eV on a centre and 1 point on a share nine times in ten, but another choice of orbitals often changes a share by 10 to 60% of itself, and typically moves a centre by 0.1 eV, or by 0.3 for an early metal's d and 0.7 for a metal's p."}, "notes": ["Our DFT code projects the states on free atoms' orbitals, made orthogonal by Löwdin's method, and our own script averages over energy, so counts and shares are approximate.", "A shell's centre is the mean energy of the middle 80% of its filled states, over all its element's atoms, and its marks are the means around their 10% and 90% points. Its count includes its share of the bonds, so a formally empty shell has one too.", "What a shell has below the lowest energy that is counted, as in the 2s bands of N, O and F, is left out, so its count can be short.", "Energies are from the Fermi level, and states are counted down to −12 eV. A shell may have gaps between its marks, so its centre is a mean and needn't be a level. Weight in a distant band can pull a mark far out, and the centre too.", "Densities of states are of both spins, and are converged to about 5%, except beside narrow peaks and in dips. Those at the Fermi level are averaged over about 0.1 eV, so beside a steep edge they take in its tail.", "The rest of the states lies in shells that aren't named, such as most elements' outer s, or in no orbital, as between the atoms. Most metals' empty p shells aren't projected on, so their neighbours' counts and shares take in part of that weight."], "caution": "The crystal's structure or ground state is in some doubt; see the notes after the results.", "structure": {"cell": {"a": 11.072, "b": 2.964, "c": 5.156, "beta": 117.39}, "sites": [["Ti", "4i", 0.1274, 0, 0.4514], ["Ti", "4i", 0.3704, 0, 0.026], ["N", "2a", 0, 0, 0], ["N", "4i", 0.2637, 0, 0.2647]], "relaxed_in": "r²SCAN", "starting_structure": "a calculated one from the Alexandria database"}, "values": {"filled_shells": {"Ti 3d": {"electrons_per_atom": 2.6, "centre_eV": -2.99, "lower_mark_eV": -6.4, "upper_mark_eV": -0.5}, "N 2p": {"electrons_per_atom": 4.1, "centre_eV": -5.42, "lower_mark_eV": -6.9, "upper_mark_eV": -3.8}}, "states_at_the_fermi_level_per_eV_per_atom": 0.38, "mean_states_per_eV_per_atom_in_ranges_from_the_fermi_level": {"−1.5 to 0 eV": 0.4, "−0.3 to 0 eV": 0.42, "0 to 0.3 eV": 0.4, "0 to 1.5 eV": 0.63}, "shares_at_the_fermi_level_percent": {"Ti 3d": 86, "N 2p": 8, "the rest": 6}, "states_at_the_fermi_level_per_eV_per_atom_of_its_element": {"Ti 3d": 0.57, "N 2p": 0.07}}, "ground_state": {"method": "r²SCAN", "program": "our DFT code", "energy_above_hull_meV_per_atom": 80, "magnetic_order": "none"}, "notes_on_the_results": {"notes": ["Within 1.5 eV of the Fermi level the density of states, per eV and atom and averaged over about 0.1 eV, is highest (0.87) at +1.40 eV. Within 1.5 eV of the Fermi level it is lowest (0.25) at −0.55 eV.", "The remaining notes are on the crystal's structure and ground state.", "Another structure of this formula, one from Alexandria in space group Cmmm, lies 66 meV per atom below the crystal."]}, "run_times": {"this_property": ["Our DFT code, r²SCAN single point with density of states (7 atoms, 1,152 k-points, 7,406-point k-mesh for the density of states): 34 s on 16 vCPUs (AMD EPYC)."]}}